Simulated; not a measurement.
{"formula": "CaCdSn2Se4", "space_group": "P2/m", "property": "point defect", "of": {"defect": "In on Sn's site", "site": ["Sn", "1f", 0, 0.5, 0.5]}, "method": {"name": "HSE06 supercell at one k-point, with the atoms held where r²SCAN+rVV10 left them after a search in PBEsol, and corrected for its size", "program": "VASP 6.6.1, with our DFT code for the band gap and the permittivities, and pydefect 0.10.1 for the correction", "known_error": "Twenty donors' levels were 0.13 eV from measured ones on average, but the eight deeper than 0.1 eV were 0.3 off and the worst 1.2; those tests had no host whose gap r²SCAN closes."}, "notes": ["A shallow level's depth isn't the hybrid's own, since the model takes its mass and permittivity from the study in r²SCAN.", "The values leave out spin–orbit coupling."], "caution": "Some of these results are doubtful; see the notes after them.", "values": {"host_band_gap_eV": 0.27, "stable_charges": [1, 0], "transition_levels": [{"charges": "+1/0", "above_valence_band_eV": 0.27, "below_conduction_band_eV": 0.0, "kind": "shallow donor"}]}, "structure": {"cell": {"a": 7.232, "b": 4.174, "c": 7.271, "beta": 109.65}, "sites": [["Ca", "1a", 0, 0, 0], ["Cd", "1e", 0.5, 0.5, 0], ["Sn", "1f", 0, 0.5, 0.5], ["Sn", "1g", 0.5, 0, 0.5], ["Se", "2m", 0.2599, 0, 0.764], ["Se", "2n", 0.2494, 0.5, 0.2411]], "relaxed_in": "r²SCAN+rVV10", "starting_structure": "a calculated one from the Alexandria database"}, "ground_state": {"method": "r²SCAN+rVV10", "program": "our DFT code", "energy_above_hull_meV_per_atom": 81, "magnetic_order": "none"}, "notes_on_the_results": {"notes": ["Charges from +1 to −1 were calculated, in a supercell of 48 atoms whose images lie 11.0 Å apart. There, at one mean-value k-point, away from Γ, VASP relaxed ten defect structures with PBEsol, and then, with r²SCAN+rVV10, the best at each charge that the defect held. A relaxation stops, often at its first step in the second functional, once it is predicted to gain under 4 meV more in the first or 8 meV in the second, and that gain is counted. One that runs out of steps may have up to 50 meV left. The size correction (after Kumagai and Oba) uses a static permittivity of 91 to 124 by axis, from our DFT code's perturbation theory with r²SCAN. That functional gives this crystal next to no gap, so the permittivity is a rough one, from a coarse k-mesh that avoids the points of high symmetry, and with the response to a field in HSE06. Of two sites it is on the one that is lowest at a charge of −1, by 0.53 eV in PBEsol. Its other charges were started only there, and on another site its levels may differ.", "VASP then ran HSE06 on three of the defect's structures and on the perfect cell, with the atoms held. Those are the states that were stable in r²SCAN or might become so, and the hybrid hasn't tested any other charge. The valence-band top is the perfect cell's highest level, moved by r²SCAN's step from its k-point to the true top, and the gap of 0.3 eV is HSE06's by our DFT code.", "As the Fermi level rises through the gap, the defect's charge goes from +1 to 0. (+1/0) is shallow: no deeper state of its electron was found, and a hydrogen-like model with a calculated band mass of 0.19 free-electron masses binds it by under 0.01 eV. No negative state was found to be stable in the gap (though the crossing (+1/−1) lies only 0.03 eV inside the conduction band).", "Counting from the valence-band top, the study from r²SCAN+rVV10's energies, in the same gap, has (+1/−1) at 0.26 eV.", "At a charge of +1, it has 6 Se at 2.82 to 2.89 Å, where Sn had 6 Se at 3.02 Å.", "With so narrow a gap in r²SCAN the bands are far from parabolic, so the band mass is rough, and so is a shallow level's depth. Only the nearest neighbours are listed, so longer bonds may be left out.", "In r²SCAN+rVV10 the crystal's bands meet or nearly do, so its step to the valence-band top is rough.", "The remaining notes are on the crystal's structure and ground state.", "The ground state's bands, in r²SCAN+rVV10, touch or overlap only slightly, and that functional can close a real gap."]}, "run_times": {"this_property": ["Our DFT code, r²SCAN single point, 2 runs (8 atoms): 12 s (48 k-points) and 30 s (200 k-points) on 4 vCPUs (Intel Xeon).", "Our DFT code, r²SCAN single point with band energies, 2 runs (8 atoms, 120 k-points): 12 s (bands at 193 k-points) and 49 s (bands at 951 k-points) on 16 vCPUs.", "Our DFT code, r²SCAN single point with band energies, 2 runs (8 atoms): 22 s (120 k-points, bands at 10 k-points) and 24 s (96 k-points, bands at 4 k-points) on 4 vCPUs (Intel Xeon).", "Our DFT code, HSE06 single point with band energies, 2 runs (8 atoms, 80 k-points): 1.9 min (bands at 2 k-points) and 3.8 min (bands at 5 k-points) on 16 vCPUs.", "Our DFT code, r²SCAN DFPT permittivity and Born charges with their ground state (8 atoms, 48 k-points): 2.9 min on 16 vCPUs (Intel Xeon).", "Our DFT code, HSE06 DFPT permittivity and Born charges with their ground state (8 atoms, 48 k-points): 14 min on 32 vCPUs (Intel Xeon).", "Our DFT code, r²SCAN DFPT Γ-point phonons with their ground state (8 atoms, 48 k-points): 8.3 min on 16 vCPUs (Intel Xeon).", "pydefect, finite-size charge corrections, 11 runs: 2 to 3 s each on 4 vCPUs (AMD EPYC), summing to 28 s.", "Its runs, timed or not, include those on the perfect crystal, and the semilocal search for the defect's structures."]}}